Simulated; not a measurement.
{"material": "amorphous Ta₆₈Si₁₃Ti₁₃Ga₆ oxide", "family": "optical oxide films and glasses", "design": {"base": "Ta", "second": "Si", "second_percent": 13, "third": "Ti", "third_percent": 13, "fourth": "Ga", "fourth_percent": 6}, "nominal_atomic_percent": {"Ga": 1.81, "O": 69.79, "Si": 3.93, "Ta": 20.54, "Ti": 3.93}, "method": "One cell of this glass, which learned potentials quenched from the melt and DFT then relaxed. One cell's values scatter about the glass's. Springs kept the hot anions from pairing. So fast a quench leaves more disorder than a real glass has, and the composition may really crystallise or unmix. VASP then calculated the cells in r²SCAN+rVV10 at one k-point, without spin. A cell counts as relaxed if no force is over 0.15 eV/Å. A learned potential proposes how the ions follow a strain or a field, and directions in which it slides are pinned. That can leave one cell's modulus a fifth too high. The moduli are Voigt's averages, an upper bound. Neighbours are counted within 1.32 times the cation's usual distance to its three nearest anions, and their means are over the cations. The mean bond length averages each kind of bond's median. The formation energy is from the elements' crystals and molecules, whose runs had their own cutoff and k-meshes, with no correction. The electrons' responses are plain r²SCAN's. The spectrum is of independent electrons on a finer mesh, with the empty bands raised by HSE06's shift. Tauc's line is fitted where α is 30,000 to 200,000 per cm, and no gap is given where it ends well below the cells' lowest transitions. The index is at 633 nm, from ε∞ in a finite field, with that spectrum's dispersion.", "check_against_measurements": {"summary": "Against measurements on dense films and bulk glasses of oxides and oxynitrides, this method's mean error, and its root-mean-square error in a change, were: density 1% low and 5% (45 cases); Young's modulus 18% low and 21% (29 cases); index 1% high and 3% (34 cases); dielectric constant κ 3% low and 37% (76 cases); Tauc gap 13% low and 23% (31 cases, and 1 with no value). Over amorphous materials of all sorts, they were 1% high and 2% for 50 bond lengths, and 1% high and 13% for 53 coordination numbers. No formation energy or thermal conductivity was compared.", "properties": {"density": {"bar": "met", "least_change_taken_as_resolved": "12%"}, "Young's modulus": {"bar": "missed, with an error in a change of 21% (23% among films), against a bar of 11% and 64% for predicting no change", "least_change_taken_as_resolved": "26%"}, "refractive index": {"bar": "missed, with an error in a change of 4.1% among films, against a bar of 3.5% and 19% for predicting no change", "least_change_taken_as_resolved": "7%"}, "dielectric constant κ": {"bar": "missed, with an error in a change of 37% (45% among films), against a bar of 15% and 90% for predicting no change", "least_change_taken_as_resolved": "57%"}, "Tauc gap": {"bar": "missed, with an error in a change of 23%, against a bar of 9% and 39% for predicting no change", "least_change_taken_as_resolved": "26%"}, "mean bond length": {"bar": "missed, with an error in a change of 2.7% among films, against a bar of 2% and 22% for predicting no change", "least_change_taken_as_resolved": "4%"}, "mean coordination number": {"bar": "missed, with an error in a change of 13% (15% among films), against a bar of 10% and 69% for predicting no change", "least_change_taken_as_resolved": "17%"}}}, "atoms_in_the_cell": {"Ga": 2, "O": 69, "Si": 4, "Ta": 20, "Ti": 4}, "density_g_per_cm3": 6.045, "youngs_modulus_gpa": 79.451, "mean_coordination": 5.133, "mean_bond_length_angstrom": 1.89, "formation_energy_ev_per_atom": -2.975, "static_dielectric_constant": 14.001, "refractive_index": 1.985, "tauc_gap_ev": 4.71, "bulk_modulus_gpa": 70.086, "shear_modulus_gpa": 30.3, "electronic_dielectric_constant": 3.794, "hse06_gap_between_levels_at_gamma_ev": 4.576, "failures": [], "structure_from_the_learned_potential": {"cubic_cell_side_angstrom": 11.246, "positions_angstrom": {"Ga": [[11.172, 5.36, 6.559], [0.182, 8.867, 0.308]], "O": [[6.493, 6.689, 8.709], [5.731, 4.272, 1.739], [6.438, 1.75, 3.075], [8.149, 4.186, 0.807], [8.99, 11.085, 2.475], [2.448, 8.073, 8.915], [1.856, 10.063, 3.518], [2.948, 0.44, 7.98], [0.96, 2.421, 7.247], [0.923, 10.238, 8.564], [6.256, 4.414, 7.382], [1.69, 5.598, 10.511], [0.919, 10.549, 0.039], [10.094, 6.509, 5.661], [3.855, 6.093, 7.347], [5.102, 10.801, 6.806], [3.503, 2.758, 6.16], [7.298, 6.438, 5.632], [10.114, 3.932, 6.895], [0.475, 0.939, 2.791], [1.78, 2.896, 0.781], [10.492, 1.614, 0.665], [9.977, 1.26, 7.668], [7.654, 8.123, 10.753], [3.886, 8.476, 3.006], [7.253, 11.171, 4.792], [9.133, 1.56, 4.596], [10.919, 8.692, 6.719], [1.48, 3.263, 3.473], [6.456, 8.798, 4.341], [5.404, 9.401, 9.259], [5.077, 1.774, 0.698], [8.841, 5.973, 3.171], [9.038, 8.758, 4.768], [8.179, 2.441, 8.809], [4.622, 2.068, 8.604], [7.728, 1.47, 0.564], [7.904, 10.316, 7.261], [4.846, 5.772, 5.163], [3.707, 1.121, 3.289], [4.326, 6.534, 10.015], [2.527, 6.257, 3.468], [1.75, 0.978, 5.057], [7.034, 3.873, 4.414], [5.319, 7.97, 0.708], [0.191, 8.02, 4.035], [5.783, 8.206, 6.764], [9.668, 9.44, 0.704], [1.565, 4.947, 5.803], [5.658, 10.366, 2.015], [6.527, 0.654, 8.981], [2.568, 4.052, 8.862], [10.128, 3.645, 2.809], [6.16, 6.587, 3.083], [10.938, 3.38, 9.295], [0.85, 6.389, 7.919], [4.102, 3.773, 3.773], [9.585, 6.828, 0.803], [10.829, 10.7, 4.741], [6.775, 1.944, 6.53], [3.65, 10.923, 10.271], [2.41, 7.872, 5.467], [6.158, 3.641, 10.11], [11.056, 4.347, 0.62], [10.985, 8.147, 9.911], [1.727, 1.864, 9.735], [9.1, 11.128, 9.985], [1.261, 8.065, 1.503], [7.786, 8.296, 2.173]], "Si": [[10.468, 8.03, 5.311], [10.682, 2.729, 7.785], [8.63, 8.151, 0.8], [0.94, 0.007, 4.052]], "Ta": [[1.95, 8.157, 3.237], [4.793, 11.203, 8.696], [6.507, 9.805, 6.102], [9.198, 0.349, 0.598], [1.142, 3.782, 10.452], [6.509, 3.036, 0.541], [6.443, 2.81, 8.313], [2.862, 2.392, 4.37], [1.846, 11.238, 9.844], [5.869, 6.279, 6.963], [5.853, 7.837, 10.153], [2.806, 6.198, 9.038], [5.652, 4.794, 3.578], [0.628, 8.338, 8.326], [9.522, 5.05, 1.604], [7.361, 1.965, 4.759], [0.336, 2.68, 2.049], [7.794, 7.301, 4.029], [2.726, 2.377, 7.827], [2.895, 6.141, 5.307]], "Ti": [[5.147, 0.794, 2.219], [8.479, 0.531, 8.428], [5.535, 8.568, 2.443], [9.114, 10.909, 4.211]]}}, "structure_relaxed_by_dft": {"cubic_cell_side_angstrom": 11.238, "positions_angstrom": {"Ga": [[0.01, 5.319, 6.5], [0.183, 8.843, 0.268]], "O": [[6.489, 6.64, 8.746], [5.499, 4.134, 1.797], [6.481, 1.761, 2.913], [7.979, 4.214, 0.926], [9.016, 11.105, 2.466], [2.478, 8.075, 8.824], [1.957, 10.102, 3.591], [2.961, 0.41, 7.995], [1.02, 2.425, 7.245], [0.92, 10.222, 8.556], [6.258, 4.39, 7.403], [1.647, 5.636, 10.478], [0.901, 10.541, 0.03], [10.195, 6.494, 5.585], [3.898, 6.026, 7.354], [5.106, 10.757, 6.803], [3.584, 2.766, 6.252], [7.35, 6.392, 5.646], [10.153, 3.905, 6.82], [0.527, 0.925, 2.73], [1.793, 2.94, 0.782], [10.505, 1.582, 0.597], [10.039, 1.237, 7.643], [7.662, 8.102, 10.752], [3.899, 8.351, 3.059], [7.169, 11.165, 4.699], [9.07, 1.567, 4.635], [10.917, 8.716, 6.683], [1.35, 3.338, 3.45], [6.44, 8.728, 4.352], [5.441, 9.38, 9.257], [5.017, 1.649, 0.684], [8.884, 5.951, 3.195], [9.02, 8.738, 4.778], [8.225, 2.414, 8.733], [4.636, 2.018, 8.661], [7.738, 1.44, 0.512], [7.973, 10.345, 7.148], [4.903, 6.007, 5.147], [3.744, 1.489, 3.436], [4.292, 6.553, 10.042], [2.357, 6.253, 3.399], [1.685, 1.078, 5.047], [6.851, 3.841, 4.387], [5.346, 7.994, 0.738], [0.16, 8.129, 3.968], [5.905, 8.195, 6.831], [9.662, 9.416, 0.697], [1.658, 4.762, 5.763], [5.521, 10.378, 2.188], [6.57, 0.638, 8.928], [2.599, 4.056, 8.908], [10.015, 3.541, 2.752], [6.222, 6.545, 3.029], [10.949, 3.381, 9.253], [0.906, 6.366, 7.848], [3.826, 4.166, 3.998], [9.576, 6.796, 0.812], [10.822, 10.722, 4.691], [6.698, 1.948, 6.485], [3.654, 10.873, 10.275], [2.378, 7.76, 5.444], [6.189, 3.524, 10.153], [10.988, 4.316, 0.588], [11.004, 8.097, 9.869], [1.747, 1.868, 9.753], [9.133, 11.073, 9.932], [1.302, 8.128, 1.483], [7.795, 8.302, 2.196]], "Si": [[10.485, 8.045, 5.282], [10.713, 2.721, 7.745], [8.627, 8.122, 0.815], [0.967, 0.04, 4.032]], "Ta": [[1.944, 8.179, 3.235], [4.81, 11.16, 8.694], [6.522, 9.777, 6.078], [9.219, 0.311, 0.555], [1.135, 3.808, 10.441], [6.455, 2.932, 0.624], [6.461, 2.765, 8.325], [2.713, 2.602, 4.523], [1.859, 11.223, 9.838], [5.88, 6.24, 6.977], [5.854, 7.809, 10.16], [2.807, 6.191, 9.008], [5.54, 4.845, 3.55], [0.649, 8.332, 8.278], [9.463, 5.004, 1.614], [7.28, 1.936, 4.715], [0.319, 2.672, 2.009], [7.827, 7.262, 4.051], [2.769, 2.369, 7.893], [2.927, 6.044, 5.187]], "Ti": [[5.034, 0.835, 2.291], [8.53, 0.504, 8.379], [5.537, 8.558, 2.478], [9.1, 10.916, 4.199]]}}, "run_times": ["melt and quench on the learned potential PET-MAD-S 1.6 (with VASP's single points, to correct its pressure), 6 runs (99 to 103 atoms): 4,525 to 6,183 s each on 4 vCPUs (AMD EPYC, Intel Xeon).", "r²SCAN+rVV10 relaxation in VASP, 6 runs (99 to 103 atoms): 1,113 to 4,307 s each on 16 vCPUs (AMD EPYC, Intel Xeon).", "r²SCAN response to a field in VASP, 4 runs (99 to 100 atoms): 1,209 to 3,255 s each on 16 vCPUs (AMD EPYC, Intel Xeon).", "r²SCAN response to a field in VASP (again, by damped steps, as the Born charges had missed their sum rule), 3 runs (99 to 100 atoms): 1,756 to 2,871 s each on 16 vCPUs (AMD EPYC, Intel Xeon).", "r²SCAN+rVV10 force constants in VASP, 4 runs (99 to 100 atoms): 1,026 to 1,586 s each on 16 vCPUs (AMD EPYC, Intel Xeon).", "r²SCAN+rVV10 elastic constants in VASP, 6 runs (99 to 103 atoms): 1,699 to 2,711 s each on 16 vCPUs (AMD EPYC, Intel Xeon).", "HSE06 levels in VASP, 4 runs (99 to 100 atoms): 226 to 337 s each on 16 vCPUs (AMD EPYC, Intel Xeon).", "r²SCAN optical spectrum in VASP, 4 runs (99 to 100 atoms): 489 to 1,766 s each on 16 vCPUs (AMD EPYC, Intel Xeon)."]}